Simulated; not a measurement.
{"formula": "LuPd2In", "space_group": "Fm-3m", "property": "phonon spectrum", "method": {"name": "harmonic phonons by finite displacements in r²SCAN", "program": "The DFT code for the forces and phonopy 4.13 for the interpolation, with our own scripts for the force constants and sums", "known_error": "In our tests on crystals that r²SCAN makes metals without moments, the entropy at 298 K was typically 2% from the measured one and at worst 13% too low (13 crystals), the highest optical frequency at Γ, without any longitudinal shift, typically 4% and at worst 14% (14), and the zone's boundary wasn't tested."}, "notes": ["The force constants are from frozen waves at 8 distinct wavevectors, on a superlattice that is at least 18 Å across.", "The electrons are smeared by 0.15 eV, which weakens any anomaly that comes from the Fermi surface.", "The sums over the modes are given whether or not the crystal survives to each temperature, and leave out anharmonicity, thermal expansion and the electrons' part.", "The k-points can move a metal's low modes far: in our tests a denser mesh raised one by half in one metal, and made a large imaginary one real in another.", "An instability that the Fermi surface causes between the calculated wavevectors could be missed, as could a weak one to a uniform strain.", "The Debye temperature is that of a Debye spectrum with the same mean frequency, and can lie far from the usual one, which rests on the sound waves.", "The dispersion's lines are in the reciprocal axes of the conventional cell, and run from Γ up to the wave that doubles the primitive cell. A point with * is interpolated, which is least sure for the lowest branches, and can make a real mode imaginary."], "caution": "The crystal's structure or ground state is in some doubt; see the notes after the results.", "structure": {"cell": {"a": 6.663}, "sites": [["Lu", "4a", 0, 0, 0], ["Pd", "8c", 0.25, 0.25, 0.25], ["In", "4b", 0.5, 0.5, 0.5]], "relaxed_in": "r²SCAN", "starting_structure": "a calculated one from the Materials Project"}, "values": {"has_imaginary_modes": false, "highest_frequency_cm-1": 151, "optical_frequencies_at_gamma_cm-1": [90, 90, 90, 134, 134, 134, 136, 136, 136], "frequencies_at_zone_boundary_cm-1": {"L": [46, 46, 71, 71, 89, 95, 124, 124, 125, 134, 136, 136], "X": [55, 55, 83, 95, 95, 96, 96, 100, 115, 150, 150, 150]}, "dispersion_cm-1": {"(ζ, 0, 0)": {"ζ = 0": [0, 0, 0, 90, 90, 90, 134, 134, 134, 136, 136, 136], "ζ = 1/4*": [29, 29, 43, 86, 87, 87, 129, 131, 131, 136, 138, 138], "ζ = 1/2": [50, 50, 77, 78, 78, 84, 114, 122, 122, 141, 145, 145], "ζ = 3/4*": [57, 57, 83, 83, 93, 94, 105, 109, 109, 148, 149, 149], "ζ = 1": [55, 55, 83, 95, 95, 96, 96, 100, 115, 150, 150, 150]}, "(ζ, ζ, 0)": {"ζ = 0": [0, 0, 0, 90, 90, 90, 134, 134, 134, 136, 136, 136], "ζ = 1/4*": [23, 39, 65, 81, 84, 87, 129, 129, 129, 135, 137, 140], "ζ = 1/2": [24, 64, 64, 77, 85, 102, 115, 117, 126, 134, 140, 147], "ζ = 3/4*": [48, 69, 83, 84, 88, 92, 102, 106, 126, 146, 147, 151], "ζ = 1": [55, 55, 83, 95, 95, 96, 96, 100, 115, 150, 150, 150]}, "(ζ, ζ, ζ)": {"ζ = 0": [0, 0, 0, 90, 90, 90, 134, 134, 134, 136, 136, 136], "ζ = 1/8*": [21, 21, 44, 86, 89, 89, 132, 132, 132, 136, 136, 136], "ζ = 1/4": [35, 35, 73, 84, 84, 87, 124, 129, 129, 137, 137, 137], "ζ = 3/8*": [43, 43, 76, 76, 78, 106, 116, 125, 125, 136, 137, 137], "ζ = 1/2": [46, 46, 71, 71, 89, 95, 124, 124, 125, 134, 136, 136]}}, "density_of_states": {"bin_width_cm-1": 10, "percent_of_modes": [0, 0, 1, 2, 4, 7, 4, 10, 13, 8, 8, 8, 9, 9, 16, 2]}, "mean_frequency_cm-1": 101, "mean_frequency_by_element_cm-1": {"Lu": 102, "Pd": 93, "In": 118}, "debye_temperature_of_the_mean_frequency_K": 194, "widest_gap_cm-1": 0, "zero_point_energy_meV_per_atom": 18.8, "vibrational_free_energy_meV_per_atom": {"50 K": 18, "100 K": 10, "200 K": -19, "298 K": -60, "600 K": -230, "1000 K": -515}, "vibrational_entropy_J_per_K_mol_atoms": {"50 K": 7.5, "100 K": 19.5, "200 K": 35.1, "298 K": 44.8, "600 K": 62.0, "1000 K": 74.7}, "isochoric_heat_capacity_J_per_K_mol_atoms": {"50 K": 13.1, "100 K": 20.7, "200 K": 23.8, "298 K": 24.4, "600 K": 24.8, "1000 K": 24.9}, "isochoric_specific_heat_at_298_K_J_per_g_K": 0.194, "mean_on_site_force_constant_N_per_m": {"Lu": 120, "Pd": 60, "In": 101}, "rms_displacement_along_one_axis_at_298_K_Å": {"Lu": 0.088, "Pd": 0.112, "In": 0.087}, "rms_displacement_along_one_axis_at_0_K_Å": {"Lu": 0.034, "Pd": 0.044, "In": 0.038}}, "ground_state": {"method": "r²SCAN", "program": "dft", "energy_above_hull_meV_per_atom": 0, "magnetic_order": "none"}, "notes_on_the_results": {"notes": ["The zone's boundary is listed only where a wave doubles the cell. The softest mode there has 66% of its kinetic energy on Pd and 34% on Lu, and moves the atoms mostly across the wavevector. Pd moves furthest.", "The spectrum has no gap wider than 6 cm⁻¹.", "The remaining notes are on the crystal's structure and ground state.", "Learned potentials relaxed some other structures of this formula and put them higher, and DFT didn't calculate them, so one may still be lower."]}, "run_times": {"this_property": ["r²SCAN single point (4 atoms, 12×12×12 k-mesh): 11 s on 4 vCPUs (Intel Xeon).", "r²SCAN single point, 17 runs: from 13 s (4 atoms, 12×12×12 k-mesh) to 4.2 min (16 atoms, 432 k-points) on 16 vCPUs, summing to 39 min.", "phonopy, phonon spectrum and thermal properties from given force constants (4 atoms): 2 s on 4 vCPUs (AMD EPYC).", "phonopy, phonon density of states from given force constants (4 atoms): 3 s on 4 vCPUs (AMD EPYC).", "phonopy, phonon dispersion from given force constants (4 atoms): 2 s on 4 vCPUs (AMD EPYC).", "Together these used 10 vCPU-hours."]}}